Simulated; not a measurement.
{"formula": "Ba5Nb4O15", "space_group": "P-3m1", "property": "the electronic and static permittivities, Born charges and optical vibrations at Γ", "method": {"name": "the dielectric response, starting from the crystal as relaxed in r²SCAN+D4", "program": "our DFT code", "run_in": "r²SCAN+D4", "as_run": ["Our DFT code calculated the response to a field by perturbation theory in r²SCAN, and the vibrations at Γ from displacements in r²SCAN+D4, for the relaxed crystal."], "by_quantity": ["birefringence: r²SCAN, of the electrons alone, at long wavelengths; in size", "electronic permittivity: r²SCAN", "refractive index: r²SCAN, of the electrons alone, at long wavelengths"], "in_general": "Perturbation theory gives the electronic permittivity and, except in most magnets, the Born charges. Where it can't take the ground state's functional, another stands in. Harmonic vibrations give the ions' part. Against measurements, r²SCAN's electronic permittivity was typically 5% off (HSE06's 2%), at worst 31% high or 66% low, and the top frequency 3%. Across 120 crystals, r²SCAN's static permittivity was typically 4% off below 20, and 21% above. Our DFT code gives the electrons' response and force constants. A repeat uses VASP. Our own scripts take slopes where runs give only forces or Berry phases, impose symmetry and sum rules, find the modes, and apply Gonze and Lee's formulas."}, "notes": ["Our DFT code calculated the response to a field by perturbation theory in r²SCAN, and the vibrations at Γ from displacements in r²SCAN+D4, for the relaxed crystal."], "values": {"electronic_permittivity": "4.65 (in r²SCAN)", "static_permittivity": 64.7, "refractive_index": "2.157 (in r²SCAN)", "birefringence": "0.13 (in r²SCAN)", "lowest_optical_vibration_at_Γ_in_cm⁻¹": 68, "highest_vibration_at_Γ_without_the_longitudinal_shift_in_cm⁻¹": 853, "highest_vibration_at_Γ_with_the_longitudinal_shift_in_cm⁻¹": 858}, "structure": {"cell": {"a": 5.799, "c": 11.787}, "sites": [["Ba", "1a", 0, 0, 0], ["Ba", "2d", "1/3", "2/3", 0.2087], ["Ba", "2d", "1/3", "2/3", 0.5708], ["Nb", "2c", 0, 0, 0.3172], ["Nb", "2d", "1/3", "2/3", 0.8948], ["O", "3e", 0.5, 0, 0], ["O", "6i", 0.1637, 0.8363, 0.3874], ["O", "6i", 0.1694, 0.8306, 0.8079]], "relaxed_in": "r²SCAN+D4", "starting_structure": "a measured one from the Crystallography Open Database"}, "notes_on_the_results": {"notes": ["Electronic permittivity ε∞, with the ions held: 4.84 in the plane of a and b and 4.28 along c, with a mean of 4.65. Well below the gap and above the vibrations, the mean gives a refractive index of 2.157, and the birefringence is 0.130, with the lower index for a field along c.", "Born charges in e, as means over directions, with their range over an element's sites: Ba +2.62 to +3.13, Nb +5.79 to +7.23, O −3.01 to −2.42.", "Static permittivity, with the ions free and the cell held: 86.4 in the plane of a and b and 21.4 along c, with a mean of 64.7. Of the 60.1 that the ions add to the mean, 29.2 comes from the vibration at 115 cm⁻¹ (kinetic energy 64% O and 35% Ba) and 15.1 from that at 68 cm⁻¹ (74% Ba and 18% O). The polar vibrations' mean frequency, weighted by what each adds and taken over inverse squares, is 98 cm⁻¹.", "Optical vibrations at Γ, without the longitudinal shift, run from 68 to 853 cm⁻¹, and number 69. The lowest one's kinetic energy is 74% Ba and 18% O, and the highest one's 95% O. With the field that a long polar wave brings, the highest frequency in any direction is 858 cm⁻¹."]}, "run_times": {"this_calculation": ["Our DFT code, r²SCAN+D4 finite-difference Γ-point phonons with their ground state (24 atoms, 36 k-points): 3.5 min on 16 vCPUs (AMD EPYC).", "Our DFT code, r²SCAN DFPT permittivity and Born charges with their ground state (24 atoms, 36 k-points, 48-point k-mesh for the field's response in a reduced basis): 4.0 min on 16 vCPUs (Intel Xeon).", "Together these used 2.0 vCPU-hours."]}}